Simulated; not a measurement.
{"formula": "LaMg4Ga3", "space_group": "P4/mmm", "property": "phonon-limited electrical resistivity", "method": {"name": "Harmonic phonons and their coupling to the electrons by linear response in r²SCAN, without spin–orbit coupling, and then the Boltzmann equation, whose result our own script scales to the converged plasma energy", "program": "dft", "known_error": "In our tests it gave 0.35 to 1.6 times the measured resistivities of 37 compounds, and typically 0.85 times."}, "notes": ["The mesh of phonons stands for a supercell 13 Å wide. The electrons' smearing of 0.4 eV, with which the phonons were calculated, can hide a weak charge-density wave. For the sums over the Fermi surface, the phonons and their coupling were interpolated onto a much denser mesh.", "The resistivity that is given without an axis is the inverse of the conductivity's mean over directions, the mean free path is a mean too, and the plasma energy a root mean square.", "In our tests on 20 superconductors, λ in r²SCAN was typically 1.5 times the value inferred from experiment."], "values": {"resistivity_300K_microohm_cm": 15, "resistivity_by_axis_300K_microohm_cm": {"a": 13, "c": 25}, "resistivity_rise_300K_percent_per_K": 0.36, "resistivity_77K_microohm_cm": 2.5, "resistivity_of_8nm_wire_along_best_of_three_axes_300K_microohm_cm": 29, "current_weighted_mean_free_path_300K_nm": 14, "drude_lifetime_300K_fs": 16, "electronic_thermal_conductivity_by_wiedemann_franz_300K_W_per_m_K": 48, "plasma_energy_eV": 4.4, "plasma_energy_by_axis_eV": {"a": 4.8, "c": 3.5}, "root_mean_square_fermi_speed_1e6_m_per_s": 0.73, "states_of_both_spins_at_fermi_level_per_eV_per_atom": 0.32, "electron_phonon_coupling_lambda": 0.26, "transport_electron_phonon_coupling": 0.25, "phonon_energy_below_which_half_of_the_transport_coupling_lies_meV": 13, "phonon_energy_below_which_half_of_the_resistivity_at_77K_lies_meV": 12}, "structure": {"cell": {"a": 4.508, "c": 8.875}, "sites": [["La", "1a", 0, 0, 0], ["Mg", "4i", 0, 0.5, 0.3222], ["Ga", "1b", 0, 0, 0.5], ["Ga", "2h", 0.5, 0.5, 0.136]], "relaxed_in": "r²SCAN", "starting_structure": "a calculated one from the Alexandria database"}, "ground_state": {"method": "r²SCAN", "program": "dft", "energy_above_hull_meV_per_atom": 0, "magnetic_order": "none"}, "notes_on_the_results": {"notes": ["In μΩ cm, the resistivity is 1207 times the transport coupling, λ_tr, over the square of the plasma energy in eV, times 0.96 for how fully 300 K excites the phonons, and times 1.02 for the rest: the current favours the states that scatter least, and the bands change within kT of the Fermi level. The rise with temperature and the value at 77 K are by Ziman's formula, which at 77 K lay 10 to 80% above the full Boltzmann equation in our tests.", "The wire is a square one along a, the best of three directions at right angles, whose walls scatter every electron diffusely. Wires in other directions may differ: in our two tests on cubic metals, they gave up to 7% more in NiAl, and about twice as much in ReO₃.", "The mean free path isn't scaled to the converged plasma energy, and its convergence with the mesh for the Fermi surface wasn't checked. With an eighth of the points on the mesh for the Fermi surface, the resistivity comes out 1% lower, and the wire's differs by under 1%. The full mesh's density of states is within 3% of the converged one. The phonons' own mesh wasn't refined. At q = (0, 0, 0.5), q = (0.5, 0, 0.5) and q = (0.5, 0.5, 0.5) in the reciprocal axes of the cell that is given, where a distortion would double the primitive cell, the phonons are merely interpolated, so an instability there could be missed."]}, "run_times": {"this_property": ["r²SCAN single point, 2 runs (8 atoms): 8 s (75 k-points) and 20 s (486 k-points) on 4 vCPUs (Intel Xeon).", "r²SCAN relaxation (8 atoms, 192 k-points, 4 steps): 20 s on 4 vCPUs (Intel Xeon).", "r²SCAN DFPT electron–phonon coupling with its ground state, Boltzmann resistivity and Eliashberg equations (8 atoms, 216 k-points, 8-point q-mesh, 4,096-point fine k- and q-mesh): 25 min on 60 vCPUs (Intel Xeon).", "Together these used 25 vCPU-hours."]}}